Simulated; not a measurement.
{"formula": "Ag2TiGeO5", "space_group": "Cmc2_1", "property": "band gap under pressure", "method": {"name": "r²SCAN, from cells of slightly less and more volume with the shape and atoms relaxed, at 0 K", "program": "dft", "known_error": "In our tests of r²SCAN on nine mostly stiff crystals without moments, the gap's dE/d ln V was on average 1.0 eV from the measured one and its dE/dP 7 meV per GPa, though a soft crystal's error per GPa can be many times that."}, "notes": ["The remaining notes are on the crystal's structure and ground state.", "r²SCAN puts Cu's and Ag's filled d levels too high, so such a compound's gap is typically 0.8 to 1.5 eV too narrow, and can close."], "caution": "Some of these results are doubtful; see the notes after them.", "structure": {"cell": {"a": 3.026, "b": 11.928, "c": 12.451}, "sites": [["Ag", "4a", 0, 0.1108, 0], ["Ag", "4a", 0, 0.174, 0.431], ["Ti", "4a", 0, 0.2313, 0.6923], ["Ge", "4a", 0, 0.4795, 0.2738], ["O", "4a", 0, 0.0478, 0.6963], ["O", "4a", 0, 0.2707, 0.094], ["O", "4a", 0, 0.3169, 0.2937], ["O", "4a", 0, 0.3722, 0.7326], ["O", "4a", 0, 0.4895, 0.9117]], "relaxed_in": "r²SCAN", "starting_structure": "a calculated one from the Alexandria database"}, "values": {"gap_slope_with_pressure_meV_per_GPa": 20.2, "gap_slope_with_log_volume_eV": -1.54, "least_direct_gap_slope_with_log_volume_eV": -1.54, "hydrostatic_bulk_modulus_GPa": 76.2}, "ground_state": {"method": "r²SCAN", "program": "dft", "energy_above_hull_meV_per_atom": 78, "band_gap_eV": 1.39, "magnetic_order": "none"}, "notes_on_the_results": {"notes": ["With 2% less and more volume (steps of 0.02 in ln V), and the shape and atoms relaxed, the pressure changes by +1.65 and −1.40 GPa, which is a bulk modulus of 76.2 GPa. Each 1% of volume changes a by 0.19%, b by 0.07% and c by 0.74%.", "The r²SCAN gap changes by +27 meV when squeezed and by −34 meV when stretched, so dE/d ln V is −1.54 eV and dE/dP is 20.2 meV per GPa.", "The gap stays direct, so the least direct gap has nearly the same slope.", "Its elastic constants didn't settle whether the structure is mechanically stable, and these results are for it with its symmetry kept."]}, "run_times": {"this_property": ["r²SCAN relaxation in a fixed cell, 6 runs (18 atoms, 225 k-points): from 14 s (1 step) to 54 s (6 steps) on 16 vCPUs, summing to 3.6 min.", "r²SCAN single point with band energies, 3 runs (18 atoms, bands at 29 k-points): from 13 s (40 k-points) to 14 s (48 k-points) on 4 vCPUs (AMD EPYC), summing to 41 s.", "Together these used 60 vCPU-minutes."]}}